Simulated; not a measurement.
{"material": "A free film of wurtzite (P6₃mc) AlN with (0001) faces, 10 layers of cations thick, in a 2×2 cell, at its crystal's own lattice, with 1 × (N³⁻ added on the polarisation's positive face and N³⁻ taken off on its negative one) in the cell", "series": ["A free film of wurtzite (P6₃mc) AlN with (0001) faces, in a 2×2 cell, at its crystal's own lattice, with 1 × (N³⁻ added on the polarisation's positive face and N³⁻ taken off on its negative one) in the cell. What changes is the thickness.", "A free film of a compound in the phase wurtzite (P6₃mc) with (0001) faces, 10 layers of cations thick, in a 2×2 cell, at its crystal's own lattice, with 1 × (N³⁻ added on the polarisation's positive face and N³⁻ taken off on its negative one) in the cell. What changes is the compound.", "A free film of wurtzite (P6₃mc) AlN with (0001) faces, 10 layers of cations thick, in a 2×2 cell, at its crystal's own lattice. What changes is what cancels the polarisation's bound charge."], "method": "Plane-wave PAW DFT in VASP 6.6.1, with static nuclei and a 600 eV cutoff, on a neutral periodic film of Al40N40 with 14 Å of vacuum and a dipole correction. It was cut from the crystal's r²SCAN+rVV10 structure (indexed on a cell of 3.102, 3.102 and 4.970 Å at 90.0°, 90.0° and 120.0°), with a face of 6.203 × 6.203 Å at 60.0°. Energies are on a 3×3 k-mesh. There is no vibrational energy, substrate or electrode. The learned potential PET-MAD, with an electrostatic term of ours, relaxed 738 arrangements of a face on 1 cut of the crystal, with the inside held, and then 20 whole films. With its steps, r²SCAN+rVV10 relaxed 1 structure. No larger cell was searched, and no other phase unless the film fell into it. Its cations were cut only as they can be in the face's smallest cell. Every atom was free, with no symmetry. The other functionals' values are single points on that structure and on its crystal's. By our own marks, a film keeps its phase if at most a twentieth of its middle layers' bonds break, as few are new, and as vectors they lie within 0.28 Å of the crystal's on average. A bond that moves by over 1.2 Å counts as broken.", "known_errors": ["We have no measured energy for this sort of ending.", "The crystals' ionisation energies in HSE06, one-shot or self-consistent, against 9 from photoemission on oxides and GaN: 7% off on average (our mark is 10%), and 3 are too large in size; the changes between them are 71% off (mark 50%), and 24 of 27 go the right way. This missed our marks.", "A search with twice the effort, from another seed, found a lower form, by over 0.02 J/m², in 3 of 34 films with an ending or moved ions that keep their phase. The largest gain was 0.09 J/m², or 8% of their mean surface energy.", "The records give the forms so found, but a film with no such start may have missed as much.", "In PBEsol, Quantum ESPRESSO's energies for each area differ from VASP's by 1.1% on average, in 82 of our bare films.", "On average over the 39 of our bare AlN films that had both, one-shot HSE06 differs from self-consistent HSE06 by 0.2% in the energy for each area, +0.12 eV (+1.9%) in the ionisation energy and +0.01 eV (+0.3%) in the gap."], "doubts": ["Some of these results are doubtful; see the notes after them."], "thickness_at_the_crystal's_density_nm": 2.48, "r²SCAN+rVV10_phase": "Of the 80 bonds that its middle has as cut, it has broken 0, and it has made 0 new. As vectors they lie 0.01 Å from the crystal's. The coordination there is 4.0. So it keeps its phase.", "energies": {"about": "The film's energy over that of its crystal, for the area of its two faces, so it's their mean.", "surface_energy_J_per_m2": {"r²SCAN+rVV10": 3.602, "r²SCAN": 3.402, "PBEsol": 3.213, "LDA": 3.359, "spread_as_percent_of_the_main_value": 11}, "the_compound's_usual_phase": "wurtzite (P6₃mc)", "the_film's_energy_over_that_phase's_crystal_meV_per_cation": {"r²SCAN+rVV10": 374.6, "r²SCAN": 353.8, "PBEsol": 334.1, "LDA": 349.3}, "energy_of_the_change_from_the_bare_film_eV": {"for": "each pair of charges", "r²SCAN+rVV10": -2.281, "r²SCAN": -2.393, "PBEsol": -2.196, "LDA": -2.063, "methods_agree_on_the_sign": "yes"}}, "r²SCAN+rVV10_stress": {"about": "The film's stress beyond its crystal's, as the mean of its two faces. It's positive where a face would shrink, and x is along the cell's first axis.", "surface_stress_N_per_m": {"xx": -0.84, "yy": -0.84, "xy": 0.0}}, "r²SCAN+rVV10_polarisation": {"the_crystal's_bound_charge_by_formal_charges": "2.84 e on each face of the cell (136 μC/cm²), positive on the top", "opposite_charge_of_the_moved_ions_e": 3, "cations'_mean_shift_against_the_anions_along_x_y_and_the_normal_A": {"in_the_crystal": [0.0, 0.0, 0.588], "in_the_film's_middle": [0.0, 0.0, 0.583]}, "about_that_shift": "The film's is the crystal's, plus the mean change in each middle cation's offset from the centre of the 5 anions that are its nearest in the unstrained crystal.", "that_shift_in_the_middle_along_the_crystal's_as_percent_of_it": 99}, "levels_eV": {"the_top's_vacuum_over_the_bottom's": {"r²SCAN+rVV10": -0.28, "r²SCAN": -0.3, "PBEsol": -0.18, "LDA": -0.26}, "a_triplet's_energy_over_this_state_in_r²SCAN+rVV10": "about 0.8. "}, "r²SCAN+rVV10_structure": {"about": "Coordinations are Hoppe's effective ones, with their weighted bond lengths. An anion's charge is Bader's, with its hydrogens'. A face's anions are those down to 1.2 Å under its outer layer of cations.", "space_group_within_0.05_A": "Cm", "its_cut_leaves_two_like_faces": false, "the_crystal": {"coordination": 4.0, "bond_A": 1.888, "bader_charge_e": 2.42, "anions": ["8 N on 4 cations at 1.89 Å, -2.42 e"]}, "layers_of_cations_from_the_top": {"coordination": [3.7, 3.9, 4.0, 4.0, 4.0, 4.0, 4.0, 4.0, 4.0, 3.1], "bond_A": [1.898, 1.89, 1.887, 1.887, 1.887, 1.887, 1.887, 1.887, 1.882, 1.817], "bader_charge_e": [2.37, 2.41, 2.42, 2.42, 2.42, 2.42, 2.42, 2.42, 2.42, 2.29]}, "spacings_between_them_A": [2.478, 2.483, 2.482, 2.482, 2.483, 2.482, 2.483, 2.485, 2.459], "their_changes_from_the_crystal's_percent": [-0.3, -0.1, -0.1, -0.1, -0.1, -0.1, -0.1, 0.0, -1.0], "each_face's_anions_and_any_foreign_ones_inside": {"top": ["1 N on 3 cations at 1.91 Å, -2.11 e", "4 N on 4 cations at 1.91 Å, -2.40 e"], "bottom": ["3 N on 3 cations at 1.79 Å, -2.31 e"]}, "cell_A": [[6.203, 0.0, 0.0], [3.102, 5.372, 0.0], [0.0, 0.0, 38.1]], "fractional_positions": {"N": "0.5013 0.4993 0.8157; 0.8346 0.8327 0.7778; 0.3325 0.8368 0.7652; 0.3325 0.3306 0.7652; 0.8386 0.3307 0.7652; 0.1611 0.6694 0.7027; 0.6712 0.6694 0.7027; 0.6712 0.1593 0.7027; 0.1678 0.1660 0.7024; 0.8337 0.3331 0.6377; 0.3349 0.8319 0.6377; 0.3349 0.3331 0.6377; 0.8345 0.8327 0.6367; 0.1678 0.1660 0.5726; 0.1683 0.6658 0.5723; 0.6675 0.1666 0.5723; 0.6675 0.6658 0.5723; 0.8345 0.8327 0.5072; 0.3343 0.3326 0.5072; 0.8347 0.3326 0.5072; 0.3343 0.8329 0.5072; 0.6677 0.6661 0.4421; 0.1678 0.6659 0.4421; 0.6676 0.1661 0.4421; 0.1678 0.1661 0.4420; 0.8346 0.8327 0.3770; 0.3344 0.8327 0.3770; 0.8345 0.3325 0.3770; 0.3345 0.3327 0.3767; 0.6677 0.6661 0.3121; 0.1671 0.1654 0.3116; 0.6691 0.1654 0.3116; 0.1671 0.6674 0.3116; 0.3344 0.3327 0.2477; 0.8320 0.3376 0.2468; 0.3392 0.8303 0.2468; 0.8319 0.8303 0.2468; 0.1698 0.6618 0.1843; 0.1698 0.1683 0.1843; 0.6633 0.1683 0.1843", "Al": "0.2081 0.6459 0.7875; 0.6478 0.2061 0.7875; 0.6478 0.6460 0.7875; 0.1678 0.1661 0.7695; 0.8345 0.8327 0.7230; 0.3372 0.3354 0.7163; 0.3372 0.8274 0.7163; 0.8291 0.3354 0.7163; 0.6698 0.6681 0.6529; 0.1639 0.6680 0.6529; 0.6698 0.1620 0.6529; 0.1678 0.1661 0.6526; 0.3347 0.8322 0.5878; 0.8339 0.3330 0.5878; 0.3347 0.3330 0.5878; 0.8344 0.8327 0.5873; 0.1677 0.1660 0.5226; 0.6676 0.1663 0.5225; 0.1681 0.6659 0.5225; 0.6676 0.6659 0.5225; 0.3344 0.3326 0.4574; 0.8344 0.8327 0.4574; 0.8345 0.3327 0.4573; 0.3343 0.8328 0.4573; 0.6678 0.6660 0.3922; 0.1680 0.6657 0.3922; 0.6676 0.1661 0.3922; 0.1680 0.1661 0.3922; 0.3335 0.8331 0.3272; 0.8348 0.8331 0.3272; 0.8348 0.3319 0.3272; 0.3344 0.3327 0.3266; 0.6677 0.6661 0.2626; 0.1701 0.1685 0.2615; 0.6628 0.1685 0.2615; 0.1701 0.6612 0.2615; 0.2921 0.8539 0.1977; 0.8554 0.2906 0.1977; 0.8554 0.8540 0.1977; 0.3342 0.3328 0.1960"}}, "notes_on_the_results": {"doubts": ["The gap of the film is closed in r²SCAN+rVV10, so electrons may have moved between its faces or into empty states. Its k-mesh is then too coarse, so its energies and the vacuum's step are unsure, and no band edge is given."]}, "run_times": ["a crystal's r²SCAN+rVV10 relaxation in VASP, with steps from PET-MAD (4 atoms): 162 s on 8 vCPUs (AMD EPYC).", "a search of the faces with the learned potential PET-MAD, 5 runs (20 to 80 atoms): 162 to 399 s each on 16 vCPUs (AMD EPYC, Intel Xeon).", "a film's r²SCAN+rVV10 relaxation in VASP, with steps from PET-MAD, 2 runs (80 atoms): 1,506 to 3,467 s each on 32 vCPUs (AMD EPYC, Intel Xeon).", "relaxations with the learned potential PET-MAD (80 atoms): 45 s on 8 vCPUs (Intel Xeon).", "a film's single points in VASP, in r²SCAN+rVV10, r²SCAN, PBEsol and the LDA, with Bader's charges by critic2 (80 atoms): 1,841 s on 32 vCPUs (Intel Xeon).", "a film's r²SCAN+rVV10 single point in VASP, as a triplet (80 atoms): 2,268 s on 32 vCPUs (AMD EPYC).", "a crystal's single points in VASP, in r²SCAN+rVV10, r²SCAN, PBEsol and the LDA, with Bader's charges by critic2, 3 runs (4 to 16 atoms): 78 to 229 s each on 8 vCPUs (AMD EPYC).", "a film's r²SCAN+rVV10 relaxation in VASP, with steps from PET-MAD, 3 runs (20 atoms): 322 to 3,812 s each on 16 vCPUs (AMD EPYC).", "a film's single points in VASP, in r²SCAN+rVV10, r²SCAN, PBEsol and the LDA, with Bader's charges by critic2 (20 atoms): 4,287 s on 16 vCPUs (AMD EPYC).", "a film's r²SCAN+rVV10 single point in VASP, as a triplet (20 atoms): 1,458 s on 16 vCPUs (Intel Xeon).", "a crystal's one-shot HSE06 single point in VASP, after one in r²SCAN+rVV10, 2 runs (4 to 16 atoms): 73 to 93 s each on 8 vCPUs (AMD EPYC)."]}